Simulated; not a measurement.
{"formula": "RbGe2VCl8", "space_group": "P-1", "property": "magnetic ground state among collinear orders", "method": {"name": "r²SCAN+U+rVV10 (U = 1 eV on V)", "program": "dft", "known_error": "On oxides and halides with a U in our tests, it told rightly whether a magnet has a net moment or is an antiferromagnet in 158 of 184, missed measured ordered moments by 0.3 μB on average, and gave an order to 10 of 11 that really have none. Its competing phases and elements may have used any of our builds. Put on one zero, their energies agreed within 0.13 meV per atom in nine of ten, but about one magnetic run in fifty ended in another state."}, "notes": ["The moments are spins alone, and a site's is that within a sphere whose radius is about 0.4 of its atom's shortest bond.", "In our tests on five chlorides and bromides, the gap in r²SCAN with a U was up to 1.5 eV too narrow."], "caution": "Some of these results are doubtful; see the notes after them.", "structure": {"cell": {"a": 6.418, "b": 6.749, "c": 8.282, "alpha": 90.98, "beta": 90.2, "gamma": 120.05}, "sites": [["Rb", "1a", 0, 0, 0], ["Ge", "2i", 0.3325, 0.6663, 0.6636], ["V", "1b", 0, 0, 0.5], ["Cl", "2i", 0.0683, 0.7556, 0.3283], ["Cl", "2i", 0.2605, 0.3249, 0.3336], ["Cl", "2i", 0.3313, 0.0706, 0.6655], ["Cl", "2i", 0.335, 0.6758, 0.9358]], "relaxed_in": "r²SCAN+U+rVV10 (U = 1 eV on V)", "starting_structure": "a calculated one from the Alexandria database"}, "values": {"magnetic_order": "ferromagnetic", "kind_of_order_is_decided_in_this_method": false, "net_moment_μB_per_formula_unit": 2.0, "magnetisation_T": 0.075, "site_moments_μB": {"V": 1.74}, "list_of_orders": [{"order": "spins opposed in all of the V–V pairs at 6.42 Å, all at 6.58 Å and none at 8.28 Å", "energy_meV_per_magnetic_atom": -0.3}, {"order": "spins opposed in all of the V–V pairs at 6.42 Å, all at 6.58 Å and all at 8.28 Å", "energy_meV_per_magnetic_atom": -0.2}, {"order": "spins opposed in none of the V–V pairs at 6.42 Å, none at 6.58 Å and all at 8.28 Å", "energy_meV_per_magnetic_atom": 0.0}, {"order": "parallel spins", "energy_meV_per_magnetic_atom": 0}]}, "ground_state": {"method": "r²SCAN+U+rVV10", "program": "dft", "energy_above_hull_meV_per_atom": 52}, "notes_on_the_results": {"notes": ["By their coarse meshes of k-points, the list's energies can be several meV off.", "The lowest orders that were compared lie within 1 meV per magnetic atom of each other, so in this method the crystal would order only below about 10 K, if at all, unless other pairs of spins couple more strongly.", "The crystal's relaxation moved far from the starting structure.", "The crystal's strongest bonds, judged by their lengths, formed layers before its relaxation, and now form a three-dimensional network.", "The magnetic order is undecided, since the lowest states are too close to rank with confidence. One of them has opposed spins and no net moment, and the values are for another.", "No state is clearly lower than this one, of those found from 13 collinear starts. The list's distances and energies, per V, are from rougher runs with fewer k-points, on the structure relaxed from parallel spins. With the full k-points, and relaxed only where that promised a gain, the best other state lies 0.2 meV per V lower. That is so slight that parallel spins are shown by convention. The gap depends on the order: in r²SCAN+U+rVV10 and on the same k-points, another state, with opposed spins and no net moment, has a gap that is 0.23 eV wider. The list leaves out further states, from +0.5 up.", "The electrons with a U may settle in several states, and this is the lowest that a search found in this cell."]}}